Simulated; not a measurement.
{"formula": "C8H8O4Zn", "space_group": "P-1", "property": "band gap under pressure", "method": {"name": "r²SCAN+rVV10, from cells of slightly less and more volume with the shape and atoms relaxed, at 0 K", "program": "dft", "known_error": "In our tests of r²SCAN on nine mostly stiff crystals without moments, the gap's dE/d ln V was on average 1.0 eV from the measured one and its dE/dP 7 meV per GPa, though a soft crystal's error per GPa can be many times that."}, "notes": ["Its molecules, chains or layers are only weakly bound to one another, so the modulus, and any slope per GPa, is rough.", "The remaining notes are on the crystal's structure and ground state.", "The gap in r²SCAN+rVV10 is typically 20 to 30% too narrow, by our tests."], "structure": {"cell": {"a": 4.835, "b": 6.562, "c": 12.778, "alpha": 98.78, "beta": 101, "gamma": 94}, "sites": [["Zn", "2i", 0.2371, 0.3123, 0.4198], ["H", "2i", 0.0391, 0.103, 0.6959], ["H", "2i", 0.0447, 0.8905, 0.8324], ["H", "2i", 0.1097, 0.1598, 0.9972], ["H", "2i", 0.1678, 0.5103, 0.7668], ["H", "2i", 0.1996, 0.5136, 0.9742], ["H", "2i", 0.4127, 0.9384, 0.8785], ["H", "2i", 0.3402, 0.7543, 0.2013], ["H", "2i", 0.5084, 0.5789, 0.8474], ["C", "2i", 0.184, 0.1924, 0.9257], ["C", "2i", 0.2234, 0.0101, 0.8455], ["C", "2i", 0.2341, 0.3887, 0.9132], ["C", "2i", 0.2489, 0.0736, 0.7364], ["C", "2i", 0.3395, 0.4512, 0.8192], ["C", "2i", 0.3469, 0.8969, 0.6665], ["C", "2i", 0.4516, 0.27, 0.7541], ["C", "2i", 0.4895, 0.3348, 0.6489], ["O", "2i", 0.1786, 0.7427, 0.6155], ["O", "2i", 0.2954, 0.2711, 0.567], ["O", "2i", 0.2929, 0.5448, 0.3482], ["O", "2i", 0.3914, 0.0918, 0.3346]], "relaxed_in": "r²SCAN+rVV10", "starting_structure": "a measured one from the Crystallography Open Database"}, "values": {"gap_slope_with_pressure_meV_per_GPa": -202, "gap_slope_with_log_volume_eV": 3.17, "least_direct_gap_slope_with_log_volume_eV": 3.17, "hydrostatic_bulk_modulus_GPa": 15.7}, "ground_state": {"method": "r²SCAN+rVV10", "program": "dft", "energy_above_hull_meV_per_atom": 151, "band_gap_eV": 4.68, "magnetic_order": "none"}, "notes_on_the_results": {"notes": ["With 2% less and more volume (steps of 0.02 in ln V), and the shape and atoms relaxed, the pressure changes by +0.34 and −0.28 GPa, which is a bulk modulus of 15.7 GPa. Each 1% of volume changes a by 0.12%, b by 0.42% and c by 0.45%, and the angles too.", "The r²SCAN+rVV10 gap changes by −63 meV when squeezed and by +64 meV when stretched, so dE/d ln V is 3.17 eV and dE/dP is −201.9 meV per GPa.", "The gap stays direct, so the least direct gap has nearly the same slope.", "The remaining notes are on the crystal's structure and ground state.", "Its volume ends 7% smaller than in the measured structure from which it began. The calculation leaves out thermal and zero-point expansion."]}, "run_times": {"this_property": ["r²SCAN+rVV10 relaxation in a fixed cell, 11 runs (42 atoms, 120 k-points): from 20 s (1 step) to 74 s (9 steps) on 16 vCPUs (AMD EPYC), summing to 9.1 min.", "r²SCAN+rVV10 single point with band energies, 3 runs (42 atoms, 30 k-points): from 11 s (bands at 42 k-points) to 13 s (bands at 54 k-points) on 16 vCPUs (AMD EPYC), summing to 35 s.", "Together these used 2.6 vCPU-hours."]}}